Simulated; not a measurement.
{"formula": "Rb3Li2PuF9", "space_group": "P-3m1", "property": "electric field gradients and quadrupole couplings", "method": {"name": "r²SCAN+U (U = 1 eV on Pu)", "program": "dft", "known_error": "In our tests on 74 crystals, none a known magnet or with a U, 83 quadrupole couplings lay typically 10% from the measured ones, but small ones can be far off, and in four salts with nearly degenerate d orbitals Fe's Mössbauer splittings were mostly 1.6 to 3 times too large."}, "notes": ["The gradients are for atoms at rest. Vzz is the tensor's principal value of largest size. A coupling is the size of eQVzz/h, for the isotope's tabulated quadrupole moment Q (Stone, IAEA, INDC(NDS)-0833, 2021). A site's number counts its element's sites in the structure's order.", "Spin–orbit coupling is left out, which can move the gradients at and beside Pu. In our tests it moved some heavy elements' by next to nothing, and Bi's in Bi₂Se₃ by over half.", "The gradients are those of the magnetic state, whose order, uneven filling of the orbitals or slight distortion can give a site a gradient or an asymmetry that the structure's symmetry forbids. Where it makes a site's atoms differ, the largest is given. An NQR line leaves out the hyperfine field of that order, which would split it.", "The remaining notes are on the crystal's structure and ground state.", "r²SCAN+U can choose the wrong magnetic order, or give one to a crystal that really has none."], "caution": "The crystal's structure or ground state is in some doubt; see the notes after the results.", "structure": {"cell": {"a": 5.931, "c": 7.86}, "sites": [["Rb", "1a", 0, 0, 0], ["Rb", "2d", "1/3", "2/3", 0.2748], ["Li", "2d", "1/3", "2/3", 0.8911], ["Pu", "1b", 0, 0, 0.5], ["F", "3e", 0.5, 0, 0], ["F", "6i", 0.1653, 0.8347, 0.6686]], "relaxed_in": "r²SCAN+U (U = 1 eV on Pu)", "starting_structure": "a calculated one from the Alexandria database"}, "values": {"sites": {"Rb1": {"Vzz_1e21_V_per_m2": 6.42, "asymmetry": 0.0, "isotope": "87Rb", "quadrupole_coupling_size_MHz": 20.7, "highest_NQR_line_MHz": 10.4}, "Rb2": {"Vzz_1e21_V_per_m2": 0.108, "asymmetry": 0.0, "isotope": "87Rb", "quadrupole_coupling_size_MHz": 0.35, "highest_NQR_line_MHz": 0.175}, "Li": {"Vzz_1e21_V_per_m2": 0.143, "asymmetry": 0.0, "Vzz_axis": "along c", "isotope": "7Li", "quadrupole_coupling_size_MHz": 0.138, "highest_NQR_line_MHz": 0.069}, "Pu": {"Vzz_1e21_V_per_m2": null}, "F1": {"Vzz_1e21_V_per_m2": 1.87, "asymmetry": 0.0}, "F2": {"Vzz_1e21_V_per_m2": 3.2, "asymmetry": 0.08}}}, "ground_state": {"method": "r²SCAN+U", "program": "dft", "energy_above_hull_meV_per_atom": 74, "magnetic_order": "ferromagnetic", "kind_of_order_is_decided_in_this_method": false}, "notes_on_the_results": {"notes": ["In 10²¹ V/m², Vzz comes out as −50.5 (asymmetry 0.00) at Pu. That isn't given as a value, since the f shell may be partly filled, and this calculation can't be relied on for which of its orbitals are filled.", "The remaining notes are on the crystal's structure and ground state.", "The ground state's moments on plutonium are the spins alone, without the orbital moments that spin–orbit coupling brings. The real moments on plutonium, and their order, may be quite different, or they may vanish.", "The magnetic order is undecided, since the lowest states are too close to rank with confidence.", "The electrons with a U may settle in several states, and this is the lowest that a search found in this cell."]}, "run_times": {"this_property": ["r²SCAN+U single point with electric field gradients (15 atoms, 288 k-points, spin-polarised): 34 s on 16 vCPUs (Intel Xeon)."]}}